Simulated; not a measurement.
{"formula": "VTe2", "space_group": "R3m", "property": "electric field gradients and quadrupole couplings", "method": {"name": "r²SCAN+rVV10", "program": "dft", "known_error": "In our tests on 74 crystals, none a known magnet or with a U, 83 quadrupole couplings lay typically 10% from the measured ones, but small ones can be far off, and in four salts with nearly degenerate d orbitals Fe's Mössbauer splittings were mostly 1.6 to 3 times too large."}, "notes": ["The gradients are for atoms at rest. Vzz is the tensor's principal value of largest size. A coupling is the size of eQVzz/h, for the isotope's tabulated quadrupole moment Q (Stone, IAEA, INDC(NDS)-0833, 2021). A site's number counts its element's sites in the structure's order.", "Spin–orbit coupling is left out, which can move the gradients at and beside Te. In our tests it moved some heavy elements' by next to nothing, and Bi's in Bi₂Se₃ by over half.", "The gradients are those of the magnetic state, whose order, uneven filling of the orbitals or slight distortion can give a site a gradient or an asymmetry that the structure's symmetry forbids. Where it makes a site's atoms differ, the largest is given. An NQR line leaves out the hyperfine field of that order, which would split it.", "The remaining notes are on the crystal's structure and ground state.", "r²SCAN+rVV10 can give a metal moments that are too large, or that the real one lacks, and can choose the wrong order."], "caution": "Some of these results are doubtful; see the notes after them.", "values": {"sites": {"V": {"Vzz_1e21_V_per_m2": -5.07, "asymmetry": 0.0, "Vzz_axis": "along c", "isotope": "51V", "quadrupole_coupling_size_MHz": 6.37, "highest_NQR_line_MHz": 1.36}, "Te1": {"Vzz_1e21_V_per_m2": -15.9, "asymmetry": 0.0}, "Te2": {"Vzz_1e21_V_per_m2": -15.3, "asymmetry": 0.0}}}, "structure": {"cell": {"a": 3.613, "c": 20.772}, "sites": [["V", "3a", 0, 0, 0], ["Te", "3a", 0, 0, 0.2502], ["Te", "3a", 0, 0, 0.4168]], "relaxed_in": "r²SCAN+rVV10", "starting_structure": "a calculated one from the Open Quantum Materials Database"}, "ground_state": {"method": "r²SCAN+rVV10", "program": "dft", "energy_above_hull_meV_per_atom": 136, "magnetic_order": "antiferromagnetic", "kind_of_order_is_decided_in_this_method": false}, "notes_on_the_results": {"notes": ["By Löwdin's projections, V's d orbitals hold 3.92 electrons, and dxy + dx²−y² − (dxz + dyz)/2 − dz² is −0.15, with z along the axis of Vzz. These counts move charge from anions to cations, so they compare only between sites with like neighbours, and to about 0.03 electron. A positive imbalance makes Vzz more positive, but uneven p orbitals, which aren't counted, often outweigh it.", "At Te1 and Te2, a coarser mesh of k-points may change the gradient by up to a quarter, or by 0.04 × 10²¹ V/m² where it is small.", "The remaining notes are on the crystal's structure and ground state.", "The crystal lies 136 meV per atom above another structure of this formula, one built by analogy with a form of MnTe₂, in space group Pa-3.", "Another structure of this formula, one from the Materials Project in space group P-3m1, lies 33 meV per atom below the crystal.", "The magnetic order is undecided, since the lowest states are too close to rank with confidence.", "The V ions lie on a symmetry axis and, by a rough count from the net moment, may have their d level partly filled, and no run started from a Jahn–Teller distortion that alternates from ion to ion. So r²SCAN+rVV10 could have missed a gap that needs such a distortion, or an order of the orbitals or charges.", "The ground state's bands, in r²SCAN+rVV10, touch or overlap only slightly, and that functional can close a real gap."]}, "run_times": {"this_property": ["r²SCAN+rVV10 single point with electric field gradients, 2 runs (6 atoms, spin-polarised): 26 s (1,568 k-points) and 49 s (2,738 k-points) on 16 vCPUs (AMD EPYC).", "r²SCAN+rVV10 single point (6 atoms, 1,600 k-points, spin-polarised): 33 s on 16 vCPUs (AMD EPYC).", "Together these used 29 vCPU-minutes."]}}